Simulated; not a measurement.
{"film": "amorphous ZnSnO₃", "guest": "Nb", "charge": "+5", "method": "Plane-wave PAW DFT in our DFT code, at Γ, in fixed periodic cells with one added atom of the guest. Many starts were proposed by a learned potential, and r²SCAN found every structure here, with a cutoff of 330 eV, coarse grids and a held total spin. Energies are single points at those structures, with a free spin and the program's search for lower electronic states, in r²SCAN, r²SCAN+rVV10 and PBEsol at 570 eV, and in HSE06 and DD-PBE0 at 510 eV. (The cutoffs are smooth, and the program's warnings quote their upper ends, 10% higher.) Another method may prefer another site, spin or path than r²SCAN's. DD-PBE0 is PBE0 with 1/ε∞ of exact exchange, here 0.24. A full shell with a wide gap was tested for a magnetic state only in r²SCAN. There is no spin–orbit coupling, and no thermal or zero-point term. A cell's highest filled and lowest empty Kohn–Sham levels are given where they lie at the guest, shifted for its images, which can put them outside the gap.", "cells": "The film is modelled by 6 periodic cells, with no surface, which were chosen from 8 for a low energy and a wide gap. First the learned potential PET-MAD-S 1.6 quenched them from the melt at a median rate of about 60 K/ps, with springs to keep hot anions from pairing. r²SCAN, in an earlier build of our DFT code, then aged each by keeping whichever of over 100 local disturbances lowered it, and r²SCAN+rVV10 relaxed it to zero stress. This record uses 2 of them.", "check_against_measurements": "This film and charge haven't been checked. In the method's main check, which it missed, singly charged ions' barriers in SiO₂ and As₂Se₃ were about a quarter too low. Six looser comparisons were from 56% too low to 31% too high, and four disputed or doubtful measurements were missed by factors of 2 to 9.", "known_errors": "Cells' barriers scatter by a median 21% of their mean. A missed chain leaves a barrier too high, and a missed site too low. Searched twice as hard from another seed, 11 barriers under 2.8 eV moved by a mean of 7% (37% at worst). Higher ones are usually too high: 11 moved by a mean of 12% (39% at worst), mostly downwards. The RPA, at r²SCAN's structures, differed from 113 full shells' barriers by a mean of 4%, and VASP's r²SCAN from 14 barriers by 1%. In cells four times as large, 9 barriers at charge +1 moved by a mean of 1.4%, and 3 other saddles weren't found again. Real films have rarer and deeper traps, and other defects, than a few small cells do.", "film_alone": {"atoms_in_a_cell": {"O": 63, "Sn": 21, "Zn": 21}, "density_g_per_cm3": 6.42, "r²SCAN_permittivity_at_Γ_as_a_median_of_three_cells": {"static": 15.03, "optical": 4.12}, "gap_at_Γ_eV": {"r²SCAN": 1.27, "r²SCAN+rVV10": 1.23, "PBEsol": 0.72, "HSE06": 2.41, "DD-PBE0": 3.04}}, "definitions": "A cell's barrier is the highest top on the lowest chain of hops found that takes the guest from its lowest site to a site at least 10 Å away, and counts from the lowest site. The search, in r²SCAN, pulled the guest from the low sites in many directions, ran elastic bands between some of them, converged the saddles that mattered, and relaxed to both sides of each. The other methods were run only at the first site and r²SCAN's one or two highest tops, so they can miss their own highest. It's that atom's own barrier, with no field and no other defect. The charge is the whole cell's, and the barrier has no correction for its images. The film's strain energy is that of its atoms as they stand, with the guest taken away, over the untouched film. Its lasting change compares the last site with the first, each emptied and relaxed. Two of the film's atoms count as bonded up to 0.33 Å over their covalent radii's sum, unless both are Si, Ge, B or P and they share two or more N, O or C neighbours. A bond is listed as broken or made only if their distance also changes by over 0.5 Å, and a metal's contacts with metals, Si or Ge aren't listed.", "this_charge's_mean_energy_over_the_stablest_at_mid-gap_eV": {"r²SCAN": 0.0, "HSE06": 0.0}, "mean_barrier_eV": {"r²SCAN": 5.68, "r²SCAN+rVV10": 5.69, "PBEsol": 5.28, "HSE06": 5.74, "DD-PBE0": 5.75}, "methods_spread_percent_of_r²SCAN's": 8, "methods_agree_on_the_cells'_order": true, "rates": {"about": "log₁₀ of the rate a second of such a move, from each method's mean barrier, with an assumed prefactor of 10¹³ a second, no field, and the film and the charge unchanged. An error of 0.2 eV is 1.5 powers of ten at 400 °C.", "100 °C": {"r²SCAN": -63.7, "r²SCAN+rVV10": -63.8, "PBEsol": -58.3, "HSE06": -64.5, "DD-PBE0": -64.7, "r²SCAN's_slowest_and_fastest_cells": [-75.2, -52.4]}, "400 °C": {"r²SCAN": -29.5, "r²SCAN+rVV10": -29.6, "PBEsol": -26.5, "HSE06": -30.0, "DD-PBE0": -30.0, "r²SCAN's_slowest_and_fastest_cells": [-35.9, -23.3]}}, "by_cell": {"cell 1": {"search": "9 paths that a learned potential proposed, 180 pulls and 11 bands met 159 sites and 36 converged saddles, in 10,911 force calls, of which the last 5,079 gained little or nothing.", "barrier_eV": {"r²SCAN": 4.84, "r²SCAN+rVV10": 4.86, "PBEsol": 4.45, "HSE06": 4.89, "DD-PBE0": 4.89}, "r²SCAN": {"lowest_site": {"film's_bonds_changed": {"broken": {"Zn–O": 6}, "made": {"Zn–O": 6}}, "neighbours_Å": "O 1.85, O 1.86, O 1.93, O 1.95, O 2.13, O 2.76", "guest's_Bader_charge_e": 2.85, "cell's_moment_μB": 0, "film's_strain_energy_eV": 8.76, "atoms_within_3.6_Å_of_the_guest_xyz": "O -1.72 0.09 -0.68; O 0.70 -1.45 -0.94; O 0.91 1.49 -0.81; O 1.22 -0.39 1.48; O -1.14 -0.99 1.50; O -0.88 1.90 1.80; Zn -2.45 -1.79 0.28; Sn 0.33 -1.95 2.50; O 0.35 -0.36 -3.31; O -1.72 -2.57 -1.41; Zn 0.45 2.34 -2.51; Sn -0.30 -2.14 -2.75; O 2.19 2.28 1.57; Sn 2.84 2.13 -0.36"}, "highest_top": {"distance_from_the_lowest_site_Å": 7.1, "film's_bonds_changed_since_then": {"broken": {"Sn–O": 4, "Zn–O": 13}, "made": {"Sn–O": 1, "Zn–O": 12}}, "neighbours_Å": "O 1.88, O 1.91, O 1.93, O 1.98, O 2.13, O 2.70", "guest's_Bader_charge_e": 2.78, "cell's_moment_μB": 0, "film's_strain_energy_eV": 11.54, "atoms_within_3.6_Å_of_the_guest_xyz": "O -1.41 -0.09 -1.24; O -0.42 -1.75 0.63; O 1.85 -0.44 -0.28; O -0.04 1.97 -0.20; O -1.28 0.52 1.62; O 0.88 0.22 -2.54; Zn -2.65 0.96 0.12; Zn 2.43 -0.50 1.58; Sn -0.11 1.89 -2.26; O 0.96 -0.10 2.80; Zn -1.75 -2.47 -0.86; Zn -1.72 -1.54 2.14; O 2.49 2.09 -1.34"}, "hops": [{"top_eV": 4.43, "neighbours_at_the_top_Å": "O 1.82, O 1.91, O 1.93, O 1.96, O 2.27", "next_site_eV": 1.9, "neighbours_there_Å": "O 1.91, O 1.95, O 1.96, O 1.98, O 2.08, O 2.16", "guest_moves_Å": 2.9, "film's_largest_move_Å": 3.1}, {"top_eV": 4.17, "neighbours_at_the_top_Å": "O 1.87, O 1.93, O 1.95, O 1.96, O 2.05", "next_site_eV": 1.83, "neighbours_there_Å": "O 1.83, O 1.98, O 2.04, O 2.05, O 2.27, O 2.29, O 2.36", "guest_moves_Å": 2.5, "film's_largest_move_Å": 4.6, "lesser_sites_passed": 6}, {"top_eV": 4.12, "neighbours_at_the_top_Å": "O 1.85, O 1.87, O 1.89, O 1.97, O 2.15", "next_site_eV": 1.43, "neighbours_there_Å": "O 1.84, O 1.91, O 1.97, O 2.02, O 2.03, O 2.41", "guest_moves_Å": 2.7, "film's_largest_move_Å": 3.9, "lesser_sites_passed": 2}, {"top_eV": 4.18, "neighbours_at_the_top_Å": "O 1.80, O 1.95, O 1.95, O 1.96, O 1.99", "next_site_eV": 1.19, "neighbours_there_Å": "O 1.77, O 1.89, O 2.02, O 2.09, O 2.31, O 2.32, O 2.37", "guest_moves_Å": 3.8, "film's_largest_move_Å": 2.3, "lesser_sites_passed": 10}, {"top_eV": 4.31, "neighbours_at_the_top_Å": "O 1.83, O 1.91, O 1.94, O 2.13, O 2.23, O 2.27", "next_site_eV": 2.17, "neighbours_there_Å": "O 1.82, O 1.86, O 1.96, O 2.04, O 2.08", "guest_moves_Å": 2.9, "film's_largest_move_Å": 2.5, "lesser_sites_passed": 5}, {"top_eV": 4.84, "neighbours_at_the_top_Å": "O 1.88, O 1.91, O 1.93, O 1.98, O 2.13, O 2.70", "next_site_eV": 2.2, "neighbours_there_Å": "O 1.88, O 1.92, O 1.94, O 1.95, O 2.00", "guest_moves_Å": 5.0, "film's_largest_move_Å": 2.2, "lesser_sites_passed": 10}], "film's_bonds_changed_at_the_end": {"broken": {"Zn–O": 16, "Sn–O": 1}, "made": {"Zn–O": 15, "Sn–O": 1}}, "lasting_change_in_the_film_eV": -1.81}}, "cell 2": {"search": "236 pulls and 11 bands met 224 sites and 11 converged saddles, in 17,221 force calls, of which the last 5,446 gained little or nothing.", "barrier_eV": {"r²SCAN": 6.53, "r²SCAN+rVV10": 6.53, "PBEsol": 6.1, "HSE06": 6.59, "DD-PBE0": 6.61}, "r²SCAN": {"lowest_site": {"film's_bonds_changed": {"broken": {"Sn–O": 7, "Zn–O": 13}, "made": {"Sn–O": 6, "Zn–O": 14}}, "neighbours_Å": "O 1.87, O 1.89, O 1.92, O 1.94, O 2.31, O 2.40", "guest's_Bader_charge_e": 2.84, "cell's_moment_μB": 0, "film's_strain_energy_eV": 9.75, "atoms_within_3.6_Å_of_the_guest_xyz": "O -0.58 1.75 -0.30; O 0.96 -0.88 1.37; O 0.95 -0.26 -1.65; O -1.37 -1.28 -0.47; O 1.88 1.31 0.24; O -1.30 0.73 1.88; Zn 2.63 0.09 1.76; Zn -2.30 2.17 0.83; Zn -2.84 -0.37 -1.57; Zn -0.25 2.75 -1.88; Sn 0.84 -1.89 -2.76; Zn 1.55 2.79 1.39; Zn 0.54 -2.57 2.29; O -1.43 -2.18 2.35; O -3.21 1.30 -0.66; O 3.47 -0.75 -0.12; O 1.59 -2.98 -1.13; Sn 2.98 1.42 -1.34"}, "highest_top": {"distance_from_the_lowest_site_Å": 7.4, "film's_bonds_changed_since_then": {"broken": {"Sn–O": 11, "Zn–O": 15}, "made": {"Sn–O": 11, "Zn–O": 16}}, "neighbours_Å": "O 1.84, O 1.89, O 1.93, O 2.00, O 2.13, O 2.52, O 2.90", "guest's_Bader_charge_e": 2.76, "cell's_moment_μB": 0, "film's_strain_energy_eV": 11.38, "atoms_within_3.6_Å_of_the_guest_xyz": "O -0.94 -1.59 -0.10; O 0.69 -0.11 1.75; O -1.00 1.62 0.31; O 1.70 -0.93 -0.51; O 0.54 0.91 -1.85; O 1.60 1.94 0.08; O -1.92 -0.26 -2.16; Sn 0.67 -2.66 -1.08; Zn 2.08 -1.51 1.47; Sn -0.87 1.70 2.39; Sn 2.64 0.73 -1.46; Zn -2.81 -1.20 0.91; Sn 0.13 3.07 -0.90; O -2.26 0.29 2.32; Zn -2.72 1.32 -1.28; O 1.10 -3.22 0.89; Sn -0.41 -0.17 -3.52; O 0.37 -1.95 -2.98"}, "hops": [{"top_eV": 1.51, "neighbours_at_the_top_Å": "O 1.87, O 1.87, O 2.04, O 2.05, O 2.11, O 2.23", "next_site_eV": 0.12, "neighbours_there_Å": "O 1.87, O 1.89, O 1.91, O 2.02, O 2.23, O 2.35", "guest_moves_Å": 0.1, "film's_largest_move_Å": 2.9}, {"top_eV": 5.96, "top_is": "the highest point of a pull or a band, as no saddle converged", "neighbours_at_the_top_Å": "O 1.85, O 1.90, O 2.04, O 2.11, O 2.14, O 2.29", "next_site_eV": 0.41, "neighbours_there_Å": "O 1.83, O 1.83, O 1.93, O 2.05, O 2.06", "guest_moves_Å": 3.1, "film's_largest_move_Å": 3.5}, {"top_eV": 4.64, "top_is": "the highest point of a pull or a band, as no saddle converged", "neighbours_at_the_top_Å": "O 1.81, O 1.96, O 2.02, O 2.07, O 2.13, O 2.57", "next_site_eV": 1.7, "neighbours_there_Å": "O 1.82, O 1.89, O 1.96, O 2.07, O 2.11, O 2.69", "guest_moves_Å": 0.8, "film's_largest_move_Å": 1.2}, {"top_eV": 5.03, "top_is": "the highest point of a pull or a band, as no saddle converged", "neighbours_at_the_top_Å": "O 1.83, O 1.88, O 1.90, O 2.10, O 2.23, O 2.39", "next_site_eV": 4.32, "neighbours_there_Å": "O 1.81, O 1.88, O 1.92, O 2.06, O 2.22, O 2.23", "guest_moves_Å": 2.2, "film's_largest_move_Å": 1.2, "lesser_sites_passed": 1}, {"top_eV": 6.53, "neighbours_at_the_top_Å": "O 1.84, O 1.89, O 1.93, O 2.00, O 2.13, O 2.52, O 2.90", "next_site_eV": 1.51, "neighbours_there_Å": "O 1.88, O 1.97, O 2.06, O 2.06, O 2.08, O 2.14, O 2.85", "guest_moves_Å": 3.3, "film's_largest_move_Å": 3.2, "lesser_sites_passed": 5}, {"top_eV": 5.65, "neighbours_at_the_top_Å": "O 1.87, O 1.90, O 1.94, O 2.02, O 2.14, O 2.82", "next_site_eV": 5.52, "neighbours_there_Å": "O 1.86, O 1.90, O 1.95, O 2.01, O 2.13, O 2.38", "guest_moves_Å": 2.2, "film's_largest_move_Å": 1.5, "lesser_sites_passed": 2}], "film's_bonds_changed_at_the_end": {"broken": {"Sn–O": 15, "Zn–O": 25}, "made": {"Zn–O": 27, "Sn–O": 18}}, "lasting_change_in_the_film_eV": 0.2}}}, "run_times": ["further relaxations at one charge, in r²SCAN at the searches' cutoff, in our DFT code, 2 runs (106 atoms): 77 to 85 s each on one H100.", "a stretch of the search for hops, in r²SCAN at the searches' cutoff, in our DFT code, 4 runs (106 atoms): 410 to 1,419 s each on one H100.", "searches for saddles and their ends with a learned potential, and not DFT, 4 runs (106 atoms): 408 to 748 s each on one shared H100.", "saddles from proposed paths, in r²SCAN at the searches' cutoff, in our DFT code (106 atoms): 213 s on one H100.", "bands that could complete a lower chain, in r²SCAN at the searches' cutoff, in our DFT code (106 atoms): 68 s on one H100.", "single points in r²SCAN, with the search for lower states, in our DFT code, 8 runs (105 to 106 atoms): 92 to 702 s each on 8 vCPUs (AMD EPYC 9755).", "single points in r²SCAN, then r²SCAN+rVV10, then PBEsol, with the search for lower states, in our DFT code, 4 runs (106 atoms): 174 to 217 s each on 8 vCPUs (AMD EPYC 9755).", "single points in HSE06, then DD-PBE0, with the search for lower states, in our DFT code, 4 runs (106 atoms): 30 to 39 s each on one H100.", "relaxations of the film with the guest taken out, in r²SCAN at the searches' cutoff, in our DFT code, 2 runs (105 atoms): 758 to 801 s each on 4 vCPUs (AMD EPYC 9755)."]}